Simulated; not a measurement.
{"step": "AlBr2I* → AlBrI* + Br*", "face": "Al₃Ti(110)", "about": "Part of a network of reactions for the thermal atomic layer deposition of Al3Ti on itself. The slab was cut from the crystal at rev-vdW-DF2's lattice (a = 3.833, c = 8.610 Å), and is 8.1 Å thick, with its lowest 57% of atoms held and Al outermost. In rev-vdW-DF2 it had the lowest surface energy of 23 endings of 9 low-index faces that aren't polar, each in its smallest cell, at chemical potentials midway between those of the film's equilibria with its two neighbouring solids. In rev-vdW-DF2's tests of this slab with Cl, CO and an adatom, a finer k-mesh than the energies' moved an energy of adsorption by up to 0.03 eV (1.9%), a wider cell (where the site was the same) by 0.007 eV (0.5%), and more held layers by 0.07 eV (4.5%), where the percentages are of those energies' mean size.", "method": "Plane-wave PAW DFT in our DFT code. rev-vdW-DF2 made the structures and vibrations, from starts that learned potentials proposed, and r²SCAN+rVV10, optB88-vdW and RPBE are single points on those structures. optB88-vdW is close kin to rev-vdW-DF2, so their agreement shows little, and RPBE has no dispersion, so it binds large fragments too weakly. A star marks what is adsorbed. Each fragment is alone in its cell on a clean face, where a film that grows is crowded and rough. Energies are electronic, with no zero-point energy unless they say so. The slab is Al66Ti18, with its lowest 48 atoms held, in a cell of 1.40 nm² by 25 Å, with a dipole correction. Its k-mesh is 2×2 shifted for structures and 3×3 shifted for energies, which are extrapolated from a Gaussian smearing of 0.2 eV. Each energy had a search for lower electronic states. rev-vdW-DF2's also tested for a magnet, and the other methods have spin only where it found one. Wavenumbers are with the slab held still, so by the reduced mass the stretch of a bond to one of its atoms is too low, by up to about half where that atom is much the lighter. Reactants and products are each at their lowest found, and apart, from runs that aren't among those timed here. Free molecules and solids were relaxed in rev-vdW-DF2 too, in cells and meshes of their own, and each method has one cutoff for them and the slab. Atoms count as bonded within 1.22 times the sum of their covalent radii plus 0.1 Å, and hollows of different stacking aren't told apart.", "search": "The learned potential PET-MAD began 18 scans and 40 guesses with the bonds half made, and refined the lowest, which it also tried at 24 other places. Another learned potential climbed from 32 copies of the lowest tops. DFT tried 1 of the lowest paths, and a lower one may exist. Moves between sites and conformers are taken to be faster than the step. One calculator jumped between all these structures, which is the likely cause of any warning on its trajectory's energy.", "known_errors": ["Against 15 barriers of small molecules on Ru, Rh, Ir and NiAl, derived from measurements (three are those of functionals that match molecular beams, one of them RPBE), the mean absolute error was 0.41 eV (46% of the mean size) in rev-vdW-DF2, 0.50 (55%) in r²SCAN+rVV10, 0.35 (39%) in optB88-vdW and 0.16 (18%) in RPBE. On average rev-vdW-DF2 put the 7 from the gas 0.56 eV (77%) too low, the 5 splittings on the surface 0.29 eV (31%) too low and the 3 recombinations 0.28 eV (22%) too high. In rev-vdW-DF2, 29 differences between them of over 0.2 eV (0.87 on average) were 58% off, and 86% had the right sign. So rev-vdW-DF2 missed our pass mark (0.2 eV and 25%, with differences under 50% off and 85% right in sign). RPBE met it. Trends between faces are barely tested. No measured case had a halogen, a precursor or a large ligand, or was on Mo or a silicide.", "In all 26 whole reactions that were checked against tabulated enthalpies (of metal halides, carbonyls and RuO₄), all four methods put the way from the gaseous precursor to the film too far uphill, by a mean 1.6 to 1.9 eV a molecule (47% to 57% of the mean size). Their spread doesn't show this error, and how it's shared among the steps is unknown.", "A random 162 steps were searched again on PET-MAD alone, about three times as hard and from another seed. In rev-vdW-DF2 its top was over 0.1 eV lower (about 14% of a typical barrier) in 24, and that much higher in 11. Only 10 of the lower ones were converged saddles that lead to the products, and those were at most 0.5 eV lower.", "As a test of the program alone, VASP made r²SCAN+rVV10 single points on the same structures for 1099 steps of smaller fragments without spin. Its barriers differed from our DFT code's by a mean 0.004 eV (0.6% of their mean size), and by at most 0.03."], "outcome": "The top is a saddle that was converged on DFT's forces, with a negative curvature along its mode. DFT relaxations from its two sides gave the structures before and after it. Those could stop at 0.05 eV/Å, so either may be a shelf and no true minimum.", "top_above_the_reactants_eV": {"rev-vdW-DF2": 0.09, "r²SCAN+rVV10": 0.1, "optB88-vdW": 0.1, "RPBE": 0.09, "range": "0.01 eV, of values near zero (0.01 eV without RPBE)"}, "top_above_the_free_molecule_eV": {"rev-vdW-DF2": -2.2, "r²SCAN+rVV10": -2.24, "optB88-vdW": -2.15, "RPBE": -1.21, "range": "1.03 eV, 53% of their mean size (0.09 eV without RPBE)", "signs": "agree"}, "reaction_energy_eV": {"rev-vdW-DF2": 0.05, "r²SCAN+rVV10": 0.05, "optB88-vdW": 0.07, "RPBE": -0.04, "range": "0.11 eV, of values near zero (0.02 eV without RPBE)", "signs": "differ, but only by RPBE's"}, "rates": {"about": "By transition-state theory, at kT/h over the highest in free energy of the top and the two sides, with no tunnelling, diffusion or count of equivalent paths. Where two fragments meet, a constant is per site, and is to be multiplied by both coverages. The adsorbate's atoms vibrate harmonically on a rigid slab, with imaginary modes and those under 50 cm⁻¹ raised to that, which understates the entropy of what is loosely bound.", "°C": [200, 300, 400], "forward": {"rev-vdW-DF2_zero_point_change_to_the_top_eV": -0.01, "rev-vdW-DF2_prefactor_over_the_top_at_300_°C_per_s": "3.3e+12", "log10_rate_constant_per_s": {"rev-vdW-DF2": [11.7, 11.8, 11.9], "r²SCAN+rVV10": [11.5, 11.7, 11.8], "optB88-vdW": [11.5, 11.7, 11.8], "RPBE": [11.6, 11.8, 11.9], "range": [0.2, 0.1, 0.1], "range_without_RPBE": [0.2, 0.1, 0.1]}}, "backward": {"rev-vdW-DF2_zero_point_change_to_the_top_eV": 0.0, "rev-vdW-DF2_prefactor_over_the_top_at_300_°C_per_s": "1.6e+12", "log10_rate_constant_per_s": {"rev-vdW-DF2": [11.9, 11.9, 12.0], "r²SCAN+rVV10": [11.6, 11.7, 11.8], "optB88-vdW": [11.8, 11.9, 12.0], "RPBE": [10.8, 11.1, 11.2], "range": [1.1, 0.8, 0.8], "range_without_RPBE": [0.3, 0.2, 0.2]}}, "from_the_gas": {"about": "Of an ideal gas that is trapped at every collision, and then either leaves or takes this step, on 15 sites a nm².", "collisions_per_site_and_s_at_10_Pa": [4600.0, 4100.0, 3800.0], "log10_chance_per_collision": {"rev-vdW-DF2": [0.0, 0.0, 0.0], "r²SCAN+rVV10": [0.0, 0.0, 0.0], "optB88-vdW": [0.0, 0.0, 0.0], "RPBE": [0.0, 0.0, 0.0], "range": [0.0, 0.0, 0.0], "range_without_RPBE": [0.0, 0.0, 0.0]}}}, "in_rev-vdW-DF2": {"apart": {"AlBr2I*": "Al to 4 Al and 1 Ti; Br to 1 Al (×2)", "AlBrI*": "Al to 4 Al and 1 Ti; Br to 1 Al; I to 1 Al", "Br*": "Br to 2 Al"}, "along_the_path": {"before": {"eV_against_the_top_on_the_structures_mesh": -0.08, "parting_Al1–Br2_Å": 2.57, "bonded": "Al to 4 Al and 1 Ti; Br to 1 Al (×2); I to 1 Al"}, "top": {"eV_against_the_top_on_the_structures_mesh": 0.0, "parting_Al1–Br2_Å": 3.06, "bonded": "Al to 4 Al and 1 Ti; Br to 2 Al; Br to 1 Al; I to 1 Al"}, "after": {"eV_against_the_top_on_the_structures_mesh": -0.06, "parting_Al1–Br2_Å": 3.67, "bonded": "Al to 4 Al and 1 Ti; Br to 2 Al; Br to 1 Al; I to 1 Al"}}, "at_the_top": {"bonds_to_the_slab_Å": {"Al1–Ti(s)": [2.61], "Al1–Al(s)": [2.86, 2.88, 2.93, 2.94], "Br2–Al(s)": [2.5, 3.0], "Br3–Al(s)": [2.67], "I4–Al(s)": [3.01]}, "own_bonds_Å": {"Al1–Br3": 2.46, "Al1–I4": 2.64}, "bader_charge_e": -1.37, "bader_charges_e": {"Al1": 0.86, "Br2": -0.76, "Br3": -0.79, "I4": -0.69}, "work_function_eV": {"clean": 4.3, "with_it": 4.65}, "d_band_centre_of_the_bonded_atoms_when_clean_eV": 1.23, "largest_move_of_a_slab_atom_Å": 0.1, "wavenumbers_cm-1": "45i 27 35 43 55 73 82 114 127 157 299 311", "structure_Å": "Al1 0.00 0.00 1.34; Br2 2.17 -1.91 2.35; Br3 1.04 1.77 2.68; I4 -1.66 -1.30 2.93; Ti(s) -0.07 0.00 -1.27; Al(s) 1.34 2.21 0.07; Al(s) -1.49 -2.18 0.06; Al(s) -1.46 2.14 -0.06; Al(s) 1.29 -2.19 0.03; Al(s) 4.01 -2.15 -0.01"}}, "notes": ["No barrier was sought between the gas and its adsorbed state."], "run_times": ["a search for a fragment's poses with the learned potential PET-MAD (88 atoms): 342 s on 16 vCPUs (AMD EPYC).", "a search for a step's saddles with the learned potential PET-MAD (88 atoms): 588 s on 16 vCPUs (AMD EPYC).", "rev-vdW-DF2 search for a saddle and its ends in our DFT code, with the learned potential PET-MAD choosing the steps (88 atoms): 748 s on 16 vCPUs (Intel Xeon).", "rev-vdW-DF2 relaxation of a slab in our DFT code (84 atoms): 22 s on 16 vCPUs (AMD EPYC).", "rev-vdW-DF2 single point on a slab in our DFT code, with a search for lower electronic states, 3 runs (84 to 88 atoms): 16 to 228 s each on 16 vCPUs (AMD EPYC).", "r²SCAN+rVV10 single point on a slab in our DFT code, with a search for lower electronic states, 2 runs (84 to 88 atoms): 87 to 360 s each on 16 vCPUs (AMD EPYC, Intel Xeon).", "optB88-vdW single point on a slab in our DFT code, with a search for lower electronic states, 2 runs (84 to 88 atoms): 23 to 54 s each on 16 vCPUs (AMD EPYC, Intel Xeon).", "RPBE single point on a slab in our DFT code, with a search for lower electronic states, 2 runs (84 to 88 atoms): 21 to 26 s each on 16 vCPUs (AMD EPYC).", "searches for saddles and their ends with a learned potential, and not DFT (88 atoms): 39 s on one shared H100.", "rev-vdW-DF2 force constants of an adsorbate by finite differences in our DFT code (88 atoms): 225 s on 16 vCPUs (AMD EPYC)."]}